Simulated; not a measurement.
{"formula": "La2GeI2", "space_group": "P-3m1", "property": "infrared spectrum", "method": {"name": "r²SCAN+rVV10, from the harmonic vibrations at Γ and the Born charges, with the response to a field in r²SCAN", "program": "dft", "known_error": "In our tests of r²SCAN on 200 measured infrared and Raman lines of 41 crystals, half of the frequencies were within 1.6% and nine in ten within 7%, soft ones worst, but no intensity was compared with a measurement."}, "notes": ["By symmetry, the optical modes are 2A1g + 2Eg, seen in Raman spectra alone; and 2A2u + 2Eu, seen in infrared spectra alone.", "Only a few kinds of bond are examined in naming a mode's motion, so it may also stretch others.", "The lines are at their harmonic, transverse frequencies. Stability away from Γ wasn't calculated. Intensities are areas, averaged over directions and for a mole of the formula as it's written. A relative one has the largest as 100, and is null where symmetry forbids the line. Brackets give the direction of the field that is absorbed. Only the main shares of the kinetic energy are given.", "The values leave out spin–orbit coupling."], "caution": "The crystal's structure or ground state is in some doubt; see the notes after the results.", "values": {"infrared_active_lines": 4, "strongest_line_cm-1": 120, "its_intensity_km_per_mol": 1601, "total_intensity_km_per_mol": 2049, "highest_polar_longitudinal_frequency_cm-1": 194, "lines": [{"frequency_cm-1": 54, "symmetry": "Eg", "relative_intensity": null, "raman_active": true, "kinetic_energy": "I 82%, La 18%"}, {"frequency_cm-1": 78, "symmetry": "Eu (⊥ c)", "relative_intensity": 20, "raman_active": false, "kinetic_energy": "I 57%, La 40%"}, {"frequency_cm-1": 79, "symmetry": "A1g", "relative_intensity": null, "raman_active": true, "kinetic_energy": "I 83%, La 17%"}, {"frequency_cm-1": 98, "symmetry": "Eg", "relative_intensity": null, "raman_active": true, "kinetic_energy": "La 82%, I 18%"}, {"frequency_cm-1": 111, "symmetry": "A2u (∥ c)", "relative_intensity": 2, "raman_active": false, "kinetic_energy": "I 58%, La 30%"}, {"frequency_cm-1": 120, "symmetry": "Eu (⊥ c)", "relative_intensity": 100, "raman_active": false, "kinetic_energy": "Ge 85%", "motion": "stretches La–Ge"}, {"frequency_cm-1": 161, "symmetry": "A1g", "relative_intensity": null, "raman_active": true, "kinetic_energy": "La 83%, I 17%"}, {"frequency_cm-1": 181, "symmetry": "A2u (∥ c)", "relative_intensity": 6, "raman_active": false, "kinetic_energy": "Ge 75%, La 24%", "motion": "stretches La–Ge"}]}, "structure": {"cell": {"a": 4.471, "c": 10.877}, "sites": [["La", "2d", "1/3", "2/3", 0.1544], ["Ge", "1a", 0, 0, 0], ["I", "2d", "1/3", "2/3", 0.6564]], "relaxed_in": "r²SCAN+rVV10", "starting_structure": "a measured one from the Crystallography Open Database"}, "ground_state": {"method": "r²SCAN+rVV10", "program": "dft", "energy_above_hull_meV_per_atom": 0, "magnetic_order": "none"}, "notes_on_the_results": {"notes": ["The Born charges, as means over directions and each element's atoms, are 4.02 for La, −4.92 for Ge and −1.56 for I. A line's dipole needn't follow from the mean Born charges, since their principal values run from 2.03 to 5.02 for La, from −6.46 to −1.84 for Ge and from −1.79 to −1.11 for I.", "The remaining notes are on the crystal's structure and ground state.", "At its size, the gap in r²SCAN+rVV10 is typically 20 to 40% too narrow, by our tests, and can be under half the real one."]}, "run_times": {"this_property": ["r²SCAN+rVV10 finite-difference Γ-point phonons with their ground state (5 atoms, 243 k-points): 20 s on 16 vCPUs (AMD EPYC).", "r²SCAN DFPT permittivity and Born charges with their ground state (5 atoms, 243 k-points, further k-points of its own for the field's response): 35 s on 16 vCPUs (AMD EPYC).", "Together these used 15 vCPU-minutes."]}}